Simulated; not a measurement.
{"formula": "Ag3AsS4", "space_group": "I-42m", "property": "infrared spectrum", "method": {"name": "r²SCAN, from the harmonic vibrations at Γ and the Born charges", "program": "dft", "known_error": "In our tests of r²SCAN on 200 measured infrared and Raman lines of 41 crystals, half of the frequencies were within 1.6% and nine in ten within 7%, soft ones worst, but no intensity was compared with a measurement."}, "notes": ["By symmetry, the optical modes are 2A1 + 2B1, seen in Raman spectra alone; 4B2 + 6E, seen in both Raman and infrared spectra; and A2, seen in neither.", "Only a few kinds of bond are examined in naming a mode's motion, so it may also stretch others.", "The lines are at their harmonic, transverse frequencies, and a negative one is imaginary. Stability away from Γ wasn't calculated. Intensities are areas, averaged over directions and for a mole of the formula as it's written. A relative one has the largest as 100, and is null where symmetry forbids the line. Brackets give the direction of the field that is absorbed. Only the main shares of the kinetic energy are given.", "The remaining notes are on the crystal's structure and ground state.", "r²SCAN puts Cu's and Ag's filled d levels too high, so such a compound's gap is typically 0.6 to 1.1 eV too narrow, and can close."], "caution": "Some of these results are doubtful; see the notes after them.", "structure": {"cell": {"a": 5.726, "c": 11.098}, "sites": [["Ag", "2a", 0, 0, 0], ["Ag", "4d", 0, 0.5, 0.25], ["As", "2b", 0, 0, 0.5], ["S", "8i", 0.222, 0.222, 0.3851]], "relaxed_in": "r²SCAN", "starting_structure": "a calculated one from the Open Quantum Materials Database"}, "values": {"infrared_active_lines": 10, "strongest_line_cm-1": 357, "its_intensity_km_per_mol": 821, "total_intensity_km_per_mol": 1672, "highest_polar_longitudinal_frequency_cm-1": 381, "lines": [{"frequency_cm-1": -7, "symmetry": "E (⊥ c)", "relative_intensity": 0, "raman_active": true, "kinetic_energy": "Ag 86%"}, {"frequency_cm-1": 45, "symmetry": "B1", "relative_intensity": null, "raman_active": true, "kinetic_energy": "Ag 91%"}, {"frequency_cm-1": 57, "symmetry": "B2 (∥ c)", "relative_intensity": 0, "raman_active": true, "kinetic_energy": "Ag 86%"}, {"frequency_cm-1": 62, "symmetry": "E (⊥ c)", "relative_intensity": 1, "raman_active": true, "kinetic_energy": "Ag 85%"}, {"frequency_cm-1": 117, "symmetry": "E (⊥ c)", "relative_intensity": 14, "raman_active": true, "kinetic_energy": "Ag 48%, As 27%, S 25%"}, {"frequency_cm-1": 133, "symmetry": "B2 (∥ c)", "relative_intensity": 5, "raman_active": true, "kinetic_energy": "Ag 48%, As 28%, S 23%"}, {"frequency_cm-1": 209, "symmetry": "E (⊥ c)", "relative_intensity": 0, "raman_active": true, "kinetic_energy": "S 86%", "motion": "turns AsS₄ groups"}, {"frequency_cm-1": 220, "symmetry": "B2 (∥ c)", "relative_intensity": 5, "raman_active": true, "kinetic_energy": "S 83%", "motion": "bends AsS₄ groups"}, {"frequency_cm-1": 225, "symmetry": "A2", "relative_intensity": null, "raman_active": false, "kinetic_energy": "S 100%", "motion": "turns AsS₄ groups"}, {"frequency_cm-1": 228, "symmetry": "E (⊥ c)", "relative_intensity": 25, "raman_active": true, "kinetic_energy": "S 78%, As 16%", "motion": "bends AsS₄ groups"}, {"frequency_cm-1": 240, "symmetry": "A1", "relative_intensity": null, "raman_active": true, "kinetic_energy": "S 100%", "motion": "bends AsS₄ groups"}, {"frequency_cm-1": 269, "symmetry": "B1", "relative_intensity": null, "raman_active": true, "kinetic_energy": "S 91%", "motion": "bends AsS₄ groups"}, {"frequency_cm-1": 341, "symmetry": "A1", "relative_intensity": null, "raman_active": true, "kinetic_energy": "S 100%", "motion": "stretches As–S symmetrically"}, {"frequency_cm-1": 357, "symmetry": "E (⊥ c)", "relative_intensity": 100, "raman_active": true, "kinetic_energy": "S 67%, As 33%", "motion": "stretches As–S antisymmetrically"}, {"frequency_cm-1": 361, "symmetry": "B2 (∥ c)", "relative_intensity": 53, "raman_active": true, "kinetic_energy": "S 65%, As 35%", "motion": "stretches As–S antisymmetrically"}]}, "ground_state": {"method": "r²SCAN", "program": "dft", "energy_above_hull_meV_per_atom": 10, "magnetic_order": "none"}, "notes_on_the_results": {"notes": ["The Born charges, as means over directions and each element's atoms, are 1.11 for Ag, 3.05 for As and −1.60 for S. A line's dipole needn't follow from the mean Born charges, since their principal values run from 0.68 to 1.34 for Ag and from −2.82 to −0.96 for S.", "The lowest vibration at Γ, at 7i cm⁻¹, is too near zero to tell whether the crystal would distort.", "The remaining notes are on the crystal's structure and ground state.", "The crystal lies 10 meV per atom above another structure of this formula, a measured one (COD 1509825) in space group Pmn2_1."]}, "run_times": {"this_property": ["r²SCAN DFPT Γ-point phonons, permittivity and Born charges with their ground state (8 atoms, 200 k-points, further k-points of its own for the field's response): 64 s on 16 vCPUs (AMD EPYC).", "r²SCAN DFPT Γ-point phonons with their ground state (8 atoms, 864 k-points): 2.6 min on 16 vCPUs (Intel Xeon).", "Together these used 59 vCPU-minutes."]}}